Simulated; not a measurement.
{"formula": "TlCaCo2Cl8", "space_group": "P-1", "property": "core-level binding energy in X-ray photoemission", "of": {"line": "Tl 4f7/2"}, "method": {"name": "r²SCAN+U (U = 2.3 eV on Co) without the valence electrons' spin–orbit coupling, with a core electron taken out of one atom in a supercell of 48 atoms, and the valence electrons relaxed (ΔSCF)", "program": "dft", "known_error": "We have set no line with a U against a measurement. Without one, r²SCAN's own energies in crystals with a gap were usually too high, by up to 1.3 eV for a 1s line and 3.8 for others."}, "notes": ["The spins were started in the crystal's antiferromagnetic order.", "Counted from the valence band's top, an energy tells as much of that top as of the atom's charge, and a spectrum that is counted from the Fermi level would lie higher.", "The energies are the calculation's own, with no measured line to set their scale. In the supercell, the DFT code's search for a lower state of the electrons was off. Satellites, vibrations and surfaces are left out.", "The remaining notes are on the crystal's structure and ground state.", "In our tests on five chlorides and bromides, the gap in r²SCAN with a U was up to 1.5 eV too narrow.", "r²SCAN+U+rVV10 can choose the wrong magnetic order, or give one to a crystal that really has none."], "caution": "Some of these results are doubtful; see the notes after them.", "values": {"binding_energy_from_the_valence_band_top_eV": 116.99, "counted_from": "the valence band's top"}, "structure": {"cell": {"a": 6.291, "b": 6.373, "c": 9.525, "alpha": 71.59, "beta": 72.47, "gamma": 60.49}, "sites": [["Tl", "1a", 0, 0, 0], ["Ca", "1h", 0.5, 0.5, 0.5], ["Co", "2i", 0.2515, 0.2471, 0.2431], ["Cl", "2i", 0.1031, 0.7901, 0.6809], ["Cl", "2i", 0.2013, 0.5749, 0.3142], ["Cl", "2i", 0.3474, 0.303, 0.9965], ["Cl", "2i", 0.4321, 0.0998, 0.672]], "relaxed_in": "r²SCAN+U+rVV10 (U = 2.3 eV on Co)", "starting_structure": "a calculated one from the Alexandria database"}, "ground_state": {"method": "r²SCAN+U+rVV10", "program": "dft", "energy_above_hull_meV_per_atom": 129, "magnetic_order": "antiferromagnetic", "kind_of_order_is_decided_in_this_method": false}, "notes_on_the_results": {"notes": ["The same calculation in plain r²SCAN gives 117.52 eV.", "The hole leaves the supercell charged. The DFT code adds 0.17 eV for its periodic images, with the electrons' permittivity of 7.0 to 25.8 that it gives in PBEsol+U.", "The DFT code warns that with the hole the electrons may not have ended in the intended state or in the lowest, so that energy is less sure.", "The remaining notes are on the crystal's structure and ground state.", "The crystal's relaxation began in space group R-3 with 12 atoms in the primitive cell, and didn't keep that symmetry.", "The magnetic order is undecided, since the lowest states are too close to rank with confidence."]}, "run_times": {"this_property": ["r²SCAN+U single point (24 atoms, 16 k-points, spin-polarised): 18 s on 16 vCPUs (Intel Xeon).", "PBEsol+U DFPT permittivity and Born charges with their ground state (24 atoms, 72 k-points, 160-point k-mesh for the density and further k-points of its own for the field's response, spin-polarised): 17 min on 32 vCPUs (Intel Xeon).", "pydefect, image-charge correction: 2 s on 4 vCPUs (AMD EPYC).", "r²SCAN+U ΔSCF core-level binding energy from a ground state and a core-hole run (48 atoms, 8 k-points, spin-polarised): 16 min on 16 vCPUs (Intel Xeon).", "r²SCAN+U+rVV10 single point (24 atoms, 16 k-points, spin-polarised): 21 s on 16 vCPUs (Intel Xeon).", "r²SCAN single point (24 atoms, 16 k-points, spin-polarised): 31 s on 16 vCPUs (AMD EPYC).", "r²SCAN ΔSCF core-level binding energy from a ground state and a core-hole run (48 atoms, 8 k-points, spin-polarised): 4.7 min on 16 vCPUs (AMD EPYC).", "Together these used 15 vCPU-hours."]}}